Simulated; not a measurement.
{"formula": "Ca2Fe7O11", "space_group": "C2/m", "property": "surface energy and band edges", "of": {"face": "(1 1 -1)", "terminations": ["CaFeO2, with O at 0.78 Å beneath it as cut", "O, with FeO at 0.61 Å beneath it as cut"]}, "method": {"name": "r²SCAN on a slab", "program": "dft", "known_error": "Magnets with a gap are untested, and on ten faces of other crystals ionisation energies were on average 0.8 eV too low in r²SCAN and 0.4 eV off in HSE06, and up to 1.7 and 1.1 too low."}, "notes": ["The slab was started in the crystal's magnetic order, and no other was tried at the face.", "The band edges given are the crystal's own.", "The surface stress is rough: in our test on one face of a metal, it went from 0.8 to 1.9 N/m with the mesh and the thickness.", "The moments are sizes, for each element's outermost atoms, however deep those lie. Each is within a sphere whose radius is about 0.4 of its atom's shortest bond, so a change in that bond at the face changes the value by that alone.", "The cut isn't flat, but goes round some atoms.", "The cut breaks 19.4 Fe–O (2.05 to 2.17 Å) and 9.7 Ca–O (2.32 to 2.75 Å) bonds per nm², for the two new faces together.", "The slab's two sides differ, so its energy and stress are their means, and any pair of numbers is in the order of the terminations.", "The slab's atoms weren't shaken in DFT, so any distortion that orders the orbitals at the face may have been missed. In our tests with a U on six faces whose ions have a choice of orbitals, shaking lowered two surface energies, by 12 and 23%.", "The slab is bare and stoichiometric. A learned potential (PET-OMat) chose its cut and starting positions, from which r²SCAN relaxed it, with its middle held. A reconstruction may have been missed.", "The remaining notes are on the crystal's structure and ground state.", "r²SCAN can choose the wrong magnetic order, or give one to a crystal that really has none.", "r²SCAN puts the magnetic metals Cr, Fe and Co too low in energy beside many of their compounds, so this crystal's energy above the hull may be too high."], "caution": "Some of these results are doubtful; see the notes after them.", "values": {"mean_surface_energy_J_per_m2": 1.25, "ionisation_energy_eV": [2.69, 4.96], "electron_affinity_eV": [2.38, 4.65], "work_function_eV": [2.47, 4.74], "mean_tensile_surface_stress_averaged_over_directions_N_per_m": 0.0, "outer_atoms_move_out_from_slab_middle_A": [{"Fe": -0.09, "O": -0.01, "Ca": -0.1}, {"O": -0.27}], "moment_within_spheres_of_topmost_atoms_μB": [{"Fe": 3.02}, {"Fe": 3.39}], "their_moment_within_spheres_in_the_crystal_μB": [{"Fe": 3.52}, {"Fe": 3.63}]}, "structure": {"cell": {"a": 9.741, "b": 3.08, "c": 14.153, "beta": 99.66}, "sites": [["Ca", "4i", 0.4305, 0, 0.7769], ["Fe", "2a", 0, 0, 0], ["Fe", "4i", 0.1215, 0, 0.4461], ["Fe", "4i", 0.283, 0, 0.0999], ["Fe", "4i", 0.3512, 0, 0.3544], ["O", "2d", 0, 0.5, 0.5], ["O", "4i", 0.0101, 0, 0.6699], ["O", "4i", 0.0689, 0, 0.88], ["O", "4i", 0.2453, 0, 0.5828], ["O", "4i", 0.2483, 0, 0.2276], ["O", "4i", 0.3462, 0, 0.9532]], "relaxed_in": "r²SCAN", "starting_structure": "a calculated one from the Materials Project", "slab": {"atoms": 240, "thickness_A": 17.4, "surface_cell": {"a": 10.22, "b": 14.26, "gamma": 97.7}}}, "ground_state": {"method": "r²SCAN", "program": "dft", "energy_above_hull_meV_per_atom": 30, "magnetic_order": "antiferromagnetic"}, "notes_on_the_results": {"notes": ["The slab has no gap. That may be because its faces have states of their own or charge passes between them, but also because its d or f electrons have filled other orbitals than in the crystal, so all its values are doubtful.", "HSE06 wasn't run on this slab, and so gives no band edges, but it gives the crystal a gap of 1.05 eV.", "The surface stress isn't converged with thickness: a thinner slab gives 0.3 N/m.", "In r²SCAN+U (U = 2.5 eV on Fe) the crystal has a gap of 0.42 eV. Here it's relaxed and cut without the U, which our slabs keep only for closed shells, or for magnets with a clear gap. The slab's d or f electrons may still have settled in other orbitals than the crystal's, which isn't checked directly.", "Another cut of this face gives 1.22 J/m², as the mean of its two sides.", "The remaining notes are on the crystal's structure and ground state.", "In its magnetic order, a distortion shifts atoms by up to 0.02 Å, which is averaged out in the structure that is given.", "Without a U, the gap in r²SCAN of a compound with moments on an open d shell can be several times too narrow."]}, "run_times": {"this_property": ["The learned potential PET-OMat, first guess at the structure, which DFT may not use (40 atoms): 13 s on 4 vCPUs (AMD EPYC).", "The learned potential PET-OMat, screening and relaxations of candidate slabs, 6 runs: from 11 s (at most 96 atoms) to 12 min (at most 200 atoms, 12 faces) on 16 vCPUs (AMD EPYC), summing to 22 min.", "r²SCAN single point, 28 runs (spin-polarised): from 24 s (40 atoms, 12 k-points, cell with vacuum) to 23 min (120 atoms, 44 k-points, cell with vacuum) on 16 vCPUs (AMD EPYC), summing to 2.2 h.", "r²SCAN single point, 5 runs (24 k-points, spin-polarised, cell with vacuum): from 11 min (160 atoms) to 32 min (240 atoms) on 32 vCPUs, summing to 1.8 h.", "r²SCAN relaxation in a fixed cell, 13 runs (spin-polarised, cell with vacuum): from 63 s (40 atoms, 20 k-points, 6 steps) to 32 min (160 atoms, 6 k-points, 16 steps) on 16 vCPUs (AMD EPYC), summing to 1.9 h.", "r²SCAN relaxation in a fixed cell, 4 runs (spin-polarised, cell with vacuum): from 14 min (160 atoms, 12 k-points, 7 steps) to 46 min (240 atoms, 12 k-points, 10 steps) on 32 vCPUs, summing to 1.8 h.", "r²SCAN single point with band energies (240 atoms, 24 k-points, bands at 14 k-points, spin-polarised, cell with vacuum): 32 min on 32 vCPUs (AMD EPYC).", "r²SCAN single point with band energies, 7 runs (spin-polarised): from 17 s (40 atoms, 50 k-points, bands at 1 k-point) to 21 min (120 atoms, 44 k-points, bands at 22 k-points, cell with vacuum) on 16 vCPUs (AMD EPYC), summing to 50 min.", "HSE06 single point with band energies (40 atoms, 24 k-points, bands at 4 k-points, spin-polarised): 80 s on 32 vCPUs (AMD EPYC).", "HSE06 single point, 5 runs (spin-polarised, cell with vacuum): from 3.4 min (40 atoms, 12 k-points) to 27 min (80 atoms, 8 k-points) on 16 vCPUs (AMD EPYC), summing to 71 min.", "Together these used 235 vCPU-hours.", "These runs were for 7 cuts of its faces together."]}}